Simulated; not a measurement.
{"formula": "PuAl4", "space_group": "Imma", "property": "orbital make-up of the electronic states", "method": {"name": "r²SCAN, with Löwdin's projections of the states", "program": "our DFT code", "known_error": "In our tests on 61 crystals, our DFT code and VASP agreed within 0.05 eV on a centre and 1 point on a share nine times in ten, but another choice of orbitals often changes a share by 10 to 60% of itself, and typically moves a centre by 0.1 eV, or by 0.3 for an early metal's d and 0.7 for a metal's p."}, "notes": ["Our DFT code projects the states on free atoms' orbitals, made orthogonal by Löwdin's method, and our own script averages over energy, so counts and shares are approximate.", "A shell's centre is the mean energy of the middle 80% of its filled states, over all its element's atoms, and its marks are the means around their 10% and 90% points. Its count includes its share of the bonds, so a formally empty shell has one too.", "Energies are from the Fermi level, and states are counted down to −12 eV, or −17 for Pu 6d and Al 3p. A shell may have gaps between its marks, so its centre is a mean and needn't be a level. Weight in a distant band can pull a mark far out, and the centre too.", "In reality the 5f states of Pu are much changed by spin–orbit coupling and by correlation, which are left out, so their figures are only a rough guide.", "Densities of states are of both spins, and are converged to about 5%, except beside narrow peaks and in dips. Those at the Fermi level are averaged over about 0.1 eV, so beside a steep edge they take in its tail.", "The rest of the states lies in shells that aren't named, such as most elements' outer s, or in no orbital, as between the atoms. Most metals' empty p shells aren't projected on, so their neighbours' counts and shares take in part of that weight.", "The d shell of Pu is wide enough to take in part of the neighbours' states, so its weight in the filled states and at the Fermi level can be too high.", "The remaining notes are on the crystal's structure and ground state.", "A partly filled 5f shell has several states in r²SCAN, and a calculation can end in one that is up to 0.1 eV per atom above the lowest, with another gap and another ranking of the magnetic orders. In our tests, r²SCAN's volumes for metals with moments on plutonium ran from 6% too small to 10% too large.", "The ground state's moments on plutonium are the spins alone, without the orbital moments that spin–orbit coupling brings. The real moments on plutonium, and their order, may be quite different, and in many such metals they vanish.", "DFT can miss strong correlation in the 5f bands of plutonium, so the real states at the Fermi level may be quite different.", "r²SCAN can give a metal moments that are too large, or that the real one lacks, and can choose the wrong order."], "caution": "The crystal's structure or ground state is in some doubt; see the notes after the results.", "values": {"filled_shells": {"Pu 6d": {"electrons_per_atom": 3.2, "centre_eV": -2.7, "lower_mark_eV": -6.2, "upper_mark_eV": -0.7}, "Pu 5f": {"electrons_per_atom": 5.4, "centre_eV": -0.93, "lower_mark_eV": -1.7, "upper_mark_eV": -0.2}, "Al 3p": {"electrons_per_atom": 1.9, "centre_eV": -3.23, "lower_mark_eV": -7.4, "upper_mark_eV": -0.8}}, "states_at_the_fermi_level_per_eV_per_atom": 0.67, "mean_states_per_eV_per_atom_in_ranges_from_the_fermi_level": {"−1.5 to 0 eV": 1.05, "−0.3 to 0 eV": 0.75, "0 to 0.3 eV": 0.72, "0 to 1.5 eV": 0.54}, "shares_at_the_fermi_level_percent": {"Pu 5f": 62, "Al 3p": 20, "Pu 6d": 11, "the rest": 7}, "states_at_the_fermi_level_per_eV_per_atom_of_its_element": {"Pu 6d": 0.36, "Pu 5f": 2.07, "Al 3p": 0.17}}, "structure": {"cell": {"a": 4.385, "b": 6.245, "c": 13.735}, "sites": [["Pu", "4e", 0, 0.25, 0.3882], ["Al", "4a", 0, 0, 0], ["Al", "4e", 0, 0.25, 0.6136], ["Al", "8h", 0, 0.0293, 0.8019]], "relaxed_in": "r²SCAN", "starting_structure": "a calculated one from the Materials Project"}, "ground_state": {"method": "r²SCAN", "program": "our DFT code", "energy_above_hull_meV_per_atom": 2, "magnetic_order": "antiferromagnetic"}, "notes_on_the_results": {"notes": ["Within 1.5 eV of the Fermi level the density of states, per eV and atom and averaged over about 0.1 eV, is highest (1.40) at −1.40 eV. It stays above half of that from −1.93 to −0.03 eV, which reaches beyond those 1.5 eV. Within 1.5 eV of the Fermi level it is lowest (0.41) at +0.90 eV.", "The remaining notes are on the crystal's structure and ground state.", "Learned potentials relaxed some other structures of this formula and put them higher, and DFT didn't calculate them, so one may still be lower.", "In its magnetic order, a distortion strains the crystal by up to 0.3% and shifts atoms by up to 0.02 Å, which is averaged out in the structure that is given."]}, "run_times": {"this_property": ["Our DFT code, r²SCAN single point with density of states (20 atoms, 150 k-points, 990-point k-mesh for the density of states, spin-polarised): 8.9 min on 16 vCPUs (AMD EPYC)."]}}